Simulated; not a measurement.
{"step": "SiF* → F* + Si*", "face": "Ir(100)", "about": "Part of a network of reactions for the thermal atomic layer deposition of Ir on itself. The slab was cut from the crystal at rev-vdW-DF2's lattice (a = 3.859 Å), and is 7.7 Å thick, with its lowest 60% of atoms held. In rev-vdW-DF2 its surface energy is 22% above that of the lowest face that was tried, (111). In rev-vdW-DF2's tests of this slab with Cl, CO and an adatom, a finer k-mesh than the energies' moved an energy of adsorption by up to 0.009 eV (0.5%), a wider cell (where the site was the same) by 0.02 eV (0.9%), and more held layers by 0.06 eV (3.3%), where the percentages are of those energies' mean size. This face is as it was cut. A real clean Ir(100) takes on a denser, nearly hexagonal top layer, which many adsorbates undo, and which wasn't calculated.", "method": "Plane-wave PAW DFT in our DFT code. rev-vdW-DF2 made the structures and vibrations, from starts that learned potentials proposed, and r²SCAN+rVV10, optB88-vdW and RPBE are single points on those structures. optB88-vdW is close kin to rev-vdW-DF2, so their agreement shows little, and RPBE has no dispersion, so it binds large fragments too weakly. A star marks what is adsorbed. Each fragment is alone in its cell on a clean face, where a film that grows is crowded and rough. Energies are electronic, with no zero-point energy unless they say so. The slab is Ir80, with its lowest 48 atoms held, in a cell of 1.19 nm² by 25 Å, with a dipole correction. Its k-mesh is 2×2 shifted for structures and 3×3 shifted for energies, which are extrapolated from a Gaussian smearing of 0.2 eV. Each energy had a search for lower electronic states. rev-vdW-DF2's also tested for a magnet, and the other methods have spin only where it found one. Wavenumbers are with the slab held still, so by the reduced mass the stretch of a bond to one of its atoms is too low, by up to about half where that atom is much the lighter. Reactants and products are each at their lowest found, and apart, from runs that aren't among those timed here. Atoms count as bonded within 1.22 times the sum of their covalent radii plus 0.1 Å, and hollows of different stacking aren't told apart.", "search": "The learned potential PET-MAD began 18 scans and 40 guesses with the bonds half made, and refined the lowest, which it also tried at 24 other places. Another learned potential climbed from 32 copies of the lowest tops. DFT tried 1 of the lowest paths, and a lower one may exist. Moves between sites and conformers are taken to be faster than the step. One calculator jumped between all these structures, which is the likely cause of any warning on its trajectory's energy.", "known_errors": ["Against 15 barriers of small molecules on Ru, Rh, Ir and NiAl, derived from measurements (three are those of functionals that match molecular beams, one of them RPBE), the mean absolute error was 0.41 eV (46% of the mean size) in rev-vdW-DF2, 0.50 (55%) in r²SCAN+rVV10, 0.35 (39%) in optB88-vdW and 0.16 (18%) in RPBE. On average rev-vdW-DF2 put the 7 from the gas 0.56 eV (77%) too low, the 5 splittings on the surface 0.29 eV (31%) too low and the 3 recombinations 0.28 eV (22%) too high. In rev-vdW-DF2, 29 differences between them of over 0.2 eV (0.87 on average) were 58% off, and 86% had the right sign. So rev-vdW-DF2 missed our pass mark (0.2 eV and 25%, with differences under 50% off and 85% right in sign). RPBE met it. Trends between faces are barely tested. No measured case had a halogen, a precursor or a large ligand, or was on Mo or a silicide.", "A random 162 steps were searched again on PET-MAD alone, about three times as hard and from another seed. In rev-vdW-DF2 its top was over 0.1 eV lower (about 14% of a typical barrier) in 24, and that much higher in 11. Only 10 of the lower ones were converged saddles that lead to the products, and those were at most 0.5 eV lower.", "As a test of the program alone, VASP made r²SCAN+rVV10 single points on the same structures for 1099 steps of smaller fragments without spin. Its barriers differed from our DFT code's by a mean 0.004 eV (0.6% of their mean size), and by at most 0.03."], "outcome": "The top is a saddle that was converged on DFT's forces, with a negative curvature along its mode. DFT relaxations from its two sides gave the structures before and after it. Those could stop at 0.05 eV/Å, so either may be a shelf and no true minimum.", "top_above_the_reactants_eV": {"rev-vdW-DF2": 2.31, "r²SCAN+rVV10": 2.51, "optB88-vdW": 2.3, "RPBE": 2.42, "range": "0.21 eV, 9% of their mean size (0.21 eV without RPBE)"}, "reaction_energy_eV": {"rev-vdW-DF2": 1.69, "r²SCAN+rVV10": 1.71, "optB88-vdW": 1.68, "RPBE": 1.87, "range": "0.19 eV, 11% of their mean size (0.03 eV without RPBE)", "signs": "agree"}, "rates": {"about": "By transition-state theory, at kT/h over the highest in free energy of the top and the two sides, with no tunnelling, diffusion or count of equivalent paths. Where two fragments meet, a constant is per site, and is to be multiplied by both coverages. The adsorbate's atoms vibrate harmonically on a rigid slab, with imaginary modes and those under 50 cm⁻¹ raised to that, which understates the entropy of what is loosely bound.", "°C": [200, 300, 400], "forward": {"rev-vdW-DF2_zero_point_change_to_the_top_eV": -0.04, "rev-vdW-DF2_prefactor_over_the_top_at_300_°C_per_s": "6.8e+12", "log10_rate_constant_per_s": {"rev-vdW-DF2": [-11.4, -7.1, -4.1], "r²SCAN+rVV10": [-13.5, -8.9, -5.6], "optB88-vdW": [-11.2, -7.0, -4.0], "RPBE": [-12.6, -8.1, -5.0], "range": [2.3, 1.9, 1.6], "range_without_RPBE": [2.3, 1.9, 1.6]}}, "backward": {"rev-vdW-DF2_zero_point_change_to_the_top_eV": -0.02, "rev-vdW-DF2_prefactor_over_the_top_at_300_°C_per_s": "8.9e+12", "log10_rate_constant_per_s": {"rev-vdW-DF2": [6.5, 7.6, 8.4], "r²SCAN+rVV10": [4.6, 6.1, 7.1], "optB88-vdW": [6.6, 7.7, 8.5], "RPBE": [7.2, 8.2, 8.9], "range": [2.6, 2.1, 1.8], "range_without_RPBE": [2.0, 1.6, 1.4]}}}, "in_rev-vdW-DF2": {"apart": {"SiF*": "Si to 4 Ir", "F*": "F to 2 Ir", "Si*": "Si to 4 Ir"}, "along_the_path": {"before": {"eV_against_the_top_on_the_structures_mesh": -2.28, "parting_F1–Si2_Å": 1.6, "bonded": "Si to 4 Ir"}, "top": {"eV_against_the_top_on_the_structures_mesh": 0.0, "parting_F1–Si2_Å": 2.64, "bonded": "F to 1 Ir; Si to 4 Ir"}, "after": {"eV_against_the_top_on_the_structures_mesh": -0.4, "parting_F1–Si2_Å": 3.32, "bonded": "F to 2 Ir; Si to 4 Ir"}}, "at_the_top": {"bonds_to_the_slab_Å": {"F1–Ir(s)": [2.02], "Si2–Ir(s)": [2.37, 2.41, 2.41, 2.5]}, "bader_charge_e": 0.35, "bader_charges_e": {"F1": -0.6, "Si2": 0.95}, "work_function_eV": {"clean": 5.81, "with_it": 5.9}, "d_band_centre_of_the_bonded_atoms_when_clean_eV": -2.02, "largest_move_of_a_slab_atom_Å": 0.13, "wavenumbers_cm-1": "72i 73 235 257 288 440", "structure_Å": "F1 0.00 0.00 2.08; Si2 1.81 -1.82 1.48; Ir(s) 0.33 -0.34 0.12; Ir(s) 0.36 -3.13 0.07; Ir(s) 3.13 -0.36 0.07; Ir(s) 3.14 -3.15 0.04"}}, "run_times": ["a search for a fragment's poses with the learned potential PET-MAD (82 atoms): 105 s on 16 vCPUs (AMD EPYC).", "a search for a step's saddles with the learned potential PET-MAD (82 atoms): 698 s on 16 vCPUs (AMD EPYC).", "rev-vdW-DF2 search for a saddle and its ends in our DFT code, with the learned potential PET-MAD choosing the steps (82 atoms): 578 s on 16 vCPUs (AMD EPYC).", "rev-vdW-DF2 relaxation of a slab in our DFT code (80 atoms): 58 s on 16 vCPUs (Intel Xeon).", "rev-vdW-DF2 single point on a slab in our DFT code, with a search for lower electronic states, 3 runs (80 to 82 atoms): 29 to 656 s each on 16 vCPUs (AMD EPYC, Intel Xeon).", "r²SCAN+rVV10 single point on a slab in our DFT code, with a search for lower electronic states, 2 runs (80 to 82 atoms): 193 to 372 s each on 16 vCPUs (AMD EPYC, Intel Xeon).", "optB88-vdW single point on a slab in our DFT code, with a search for lower electronic states, 2 runs (80 to 82 atoms): 49 to 88 s each on 16 vCPUs (AMD EPYC, Intel Xeon).", "RPBE single point on a slab in our DFT code, with a search for lower electronic states, 2 runs (80 to 82 atoms): 53 to 56 s each on 16 vCPUs (AMD EPYC).", "searches for saddles and their ends with a learned potential, and not DFT (82 atoms): 18 s on one shared H100.", "rev-vdW-DF2 force constants of an adsorbate by finite differences in our DFT code (82 atoms): 223 s on 16 vCPUs (AMD EPYC)."]}